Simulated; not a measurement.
{"material": "amorphous SiO₂/largely crystalline HfO₂ with an oxide layer of 50% Mg and 50% Y", "family": "dipole layers between amorphous silica and largely crystalline hafnia", "design": {"dopant": "Mg", "codopant": "Y", "share": 50}, "added_cations_1e14_per_cm2": {"Mg": 3.63, "Y": 3.63}, "method": "Learned potentials made this structure. NEP89 quenched the two films, and PET-MAD relaxed them, and then, with every mass set to 25 u, melted the middle of the stack at 5000 K, held it at 3200 K for 4.5 ps, cooled it to 1400 K in 9 ps and then to 100 K, and relaxed it. r²SCAN at 500 eV (PAW, Γ point, dipole correction) then relaxed it for up to 12 steps, towards 0.12 eV/Å. Atoms tagged 0 stayed where the potentials put them, and those tagged 2 moved as one body. The undoped stacks' and crystalline oxides' values were calculated beforehand in the DFT code, with the same PAW files. A threshold shift is the vacuum step of a blank, which is the same stack with a layer of HfO₂, less this stack's.", "check_against_measurements": "This method missed its check: for six elements, differences between mean shifts were 0.32 V off, where 0.25 was allowed and predicting no change gives 0.44. That supports a large change's direction, and not its size. The other quantities are unchecked. Measured with Y alone, in other stacks: −0.14 V for 0.1 nm of its oxide, and −0.22 V for 0.7 nm (Zheng et al., IEEE Transactions on Electron Devices, 2022).", "limits": "There is no silicon channel, gate metal or fixed charge, and the layer was put at the interface by hand. The potentials have no explicit long-range electrostatics. PET-MAD's energies favour large dipoles more than r²SCAN's do, so it probably exaggerates differences between layers. The slab's free faces can set its gap. The melt's height is fixed by an assumed volume for each oxide, which the added thickness mostly repeats.", "note": "This is one small glass. Its step scatters from glass to glass by 0.6 to 1.2 V, depending on the layer, so only the mean of many is a prediction. A state's shares are as the DFT code divides it among the atoms, and another division would give other shares.", "zero_of_the_shifts": "The blank only adds HfO₂ to HfO₂, which should shift nothing, yet its vacuum step lies 0.26 ± 0.05 V from that of the stack with no layer, for an unknown cause. So the zero of these shifts is unsure by about that much, and those from the blank were mostly more negative than the measured ones.", "threshold_shift_of_all_cells_V": {"mean": -0.422, "standard_error": 0.072, "cells": 128, "mean_from_the_stack_with_no_layer": -0.158}, "r2SCAN": {"vacuum_step_hafnia_less_silica_eV": -0.715, "slab_gap_eV": 4.26, "highest_filled_state_shares": {"O": 0.95, "Si": 0.0, "Hf": 0.05, "Mg": 0.0, "Y": 0.0}, "lowest_empty_state_shares": {"O": 0.43, "Si": 0.0, "Hf": 0.42, "Mg": 0.0, "Y": 0.15}, "threshold_shift_V": -0.98, "largest_force_left_eV_per_angstrom": 0.073, "dopants": {"Mg": {"effective_coordination_number": 4.37, "oxygen_bond_angstrom": 2.057, "share_of_its_oxygens_on_Si": 0.64, "share_of_its_oxygens_on_Hf": 0.57}, "Y": {"effective_coordination_number": 5.02, "oxygen_bond_angstrom": 2.296, "share_of_its_oxygens_on_Si": 0.22, "share_of_its_oxygens_on_Hf": 0.83}}, "Si_O_Si_bridges": 42, "oxygens_on_one_Si": 12, "O_O_bonds": 0}, "structure_from_the_learned_potentials": {"cell_angstrom": [10.5, 10.5, 29.0], "elements": "O O O O O Si Si O O O O O O O Si O O Si O O O Si Si Si Si O O Si O O O Si O Si O O O O O O O Si O O O Si O Si O O Si Si O O Si O Si O O Si Si O O O Si O Si O O Si O Si O O O O Hf Hf O Hf Hf O O O O O O O O Hf O O Hf Hf O Hf O Hf Hf O O O Hf O Hf Hf O Hf O Hf O O O O Hf O Hf Hf O Hf O Hf O Hf O O O O O O O O O O O O O O O Hf Hf Hf O O O Mg O Mg O O Y Y O O O O Mg O Mg Y Y O", "tags": "000100001100000111100001011101001111100100100110101111101101001110011110211212212211111222212122211111211222112122121222111211122212112221212112111111111111111111", "positions_angstrom": [[8.595, 2.858, 5.426], [7.49, 2.323, 7.737], [4.572, 2.184, 8.021], [2.311, 8.184, 13.134], [8.938, 7.068, 8.678], [7.246, 3.088, 6.328], [4.482, 1.883, 6.432], [7.182, 4.684, 6.61], [8.024, 3.744, 12.454], [4.959, 0.082, 9.693], [0.291, 10.341, 8.091], [3.583, 8.041, 5.975], [9.866, 8.601, 6.385], [5.073, 6.066, 6.539], [10.054, 2.414, 6.029], [10.35, 3.952, 11.716], [2.446, 3.564, 11.659], [4.326, 1.604, 9.493], [4.817, 4.337, 12.555], [5.875, 2.416, 5.748], [7.478, 7.368, 6.576], [3.532, 6.531, 6.579], [8.811, 2.454, 8.659], [3.408, 9.061, 12.298], [6.568, 6.095, 7.113], [8.64, 3.658, 9.699], [2.777, 1.01, 9.636], [9.792, 3.769, 16.244], [2.935, 6.519, 8.099], [3.702, 4.951, 9.948], [10.207, 0.818, 5.691], [3.209, 9.513, 6.562], [2.64, 3.402, 18.757], [0.935, 8.638, 13.919], [8.921, 0.884, 12.671], [6.288, 2.179, 14.704], [9.034, 1.162, 9.559], [2.65, 5.409, 5.765], [6.499, 6.269, 8.734], [4.753, 2.64, 10.625], [4.184, 0.282, 6.187], [2.167, 3.931, 6.306], [1.226, 5.489, 10.183], [8.343, 9.506, 8.204], [10.048, 2.59, 7.639], [7.696, 6.749, 9.747], [1.073, 1.689, 13.885], [9.527, 10.202, 9.101], [8.384, 5.823, 10.892], [0.786, 3.398, 5.603], [3.978, 3.95, 11.215], [9.105, 9.891, 12.136], [9.555, 9.519, 10.591], [2.988, 8.97, 10.74], [1.308, 4.747, 11.693], [2.064, 4.099, 7.94], [3.412, 9.988, 9.573], [3.162, 0.101, 12.804], [1.741, 9.798, 5.967], [8.808, 4.285, 11.172], [8.673, 8.107, 7.409], [3.147, 9.31, 8.165], [3.485, 1.303, 15.077], [4.974, 8.686, 12.439], [6.515, 8.113, 12.252], [3.262, 2.797, 5.901], [2.335, 5.307, 9.011], [6.886, 7.805, 10.693], [6.285, 9.531, 15.445], [2.354, 0.765, 14.043], [10.281, 9.094, 12.931], [0.245, 10.005, 6.501], [3.92, 2.742, 23.507], [9.542, 5.451, 18.217], [6.629, 6.891, 13.301], [1.479, 2.741, 23.567], [5.989, 0.938, 19.068], [2.628, 4.491, 23.142], [9.128, 7.99, 21.553], [10.499, 0.806, 15.806], [0.04, 6.24, 22.043], [9.169, 9.746, 23.503], [8.525, 3.388, 17.22], [0.581, 6.356, 19.972], [9.633, 2.543, 15.167], [2.534, 8.881, 18.856], [9.414, 0.72, 17.475], [9.168, 2.745, 23.506], [6.727, 2.743, 23.56], [2.627, 0.991, 23.141], [6.408, 0.993, 21.742], [6.616, 1.067, 17.166], [7.874, 4.492, 23.134], [8.401, 4.104, 19.266], [1.479, 9.739, 23.566], [0.042, 2.742, 22.037], [9.131, 0.999, 21.549], [9.219, 0.958, 19.426], [2.841, 2.622, 16.85], [4.921, 9.812, 19.924], [1.514, 5.608, 12.995], [6.159, 4.786, 15.214], [2.628, 7.99, 23.143], [3.177, 5.942, 18.803], [7.879, 9.684, 16.964], [5.29, 6.243, 22.033], [6.404, 4.493, 21.743], [7.875, 7.992, 23.135], [1.551, 1.05, 17.091], [9.715, 6.8, 16.591], [3.88, 0.993, 21.555], [5.342, 6.242, 19.966], [6.728, 6.243, 23.559], [3.921, 9.745, 23.513], [4.304, 7.815, 19.29], [3.879, 7.997, 21.556], [0.694, 8.171, 19.098], [7.877, 0.993, 23.133], [1.156, 0.992, 21.751], [0.043, 9.74, 22.036], [8.903, 10.194, 15.276], [4.624, 4.418, 19.162], [9.886, 8.564, 17.701], [5.29, 2.742, 22.034], [5.074, 2.596, 19.956], [7.885, 7.618, 16.499], [10.185, 2.803, 19.781], [1.154, 4.493, 21.756], [1.481, 6.24, 23.574], [3.924, 6.243, 23.51], [5.244, 8.258, 17.641], [6.729, 9.744, 23.561], [3.032, 4.021, 15.368], [0.254, 9.988, 19.913], [9.125, 4.499, 21.55], [3.877, 4.497, 21.553], [9.169, 6.242, 23.514], [4.054, 0.857, 17.946], [1.156, 7.987, 21.754], [6.577, 3.128, 16.442], [5.29, 9.744, 22.037], [1.295, 5.024, 18.612], [7.587, 9.326, 12.61], [6.406, 7.994, 21.744], [0.459, 7.541, 14.971], [7.276, 0.416, 14.198], [7.644, 10.12, 19.052], [4.574, 3.298, 14.3], [4.764, 3.359, 17.276], [1.204, 6.541, 17.275], [2.701, 0.542, 19.548], [2.298, 6.082, 15.008], [7.632, 2.218, 19.533], [3.868, 7.58, 15.387], [9.604, 5.139, 15.433], [1.524, 9.949, 14.809], [6.64, 4.886, 13.239], [0.771, 3.712, 16.961], [9.764, 2.561, 13.161], [4.299, 9.739, 16.277], [5.975, 7.055, 15.554], [6.619, 4.521, 18.52]]}, "structure_after_r2SCAN": {"cell_angstrom": [10.5, 10.5, 29.0], "elements": "O O O O O Si Si O O O O O O O Si O O Si O O O Si Si Si Si O O Si O O O Si O Si O O O O O O O Si O O O Si O Si O O Si Si O O Si O Si O O Si Si O O O Si O Si O O Si O Si O O O O Hf Hf O Hf Hf O O O O O O O O Hf O O Hf Hf O Hf O Hf Hf O O O Hf O Hf Hf O Hf O Hf O O O O Hf O Hf Hf O Hf O Hf O Hf O O O O O O O O O O O O O O O Hf Hf Hf O O O Mg O Mg O O Y Y O O O O Mg O Mg Y Y O", "tags": "000100001100000111100001011101001111100100100110101111101101001110011110211212212211111222212122211111211222112122121222111211122212112221212112111111111111111111", "positions_angstrom": [[8.595, 2.858, 5.426], [7.49, 2.323, 7.737], [4.572, 2.184, 8.021], [2.401, 8.179, 13.052], [8.938, 7.068, 8.678], [7.246, 3.088, 6.328], [4.482, 1.883, 6.432], [7.182, 4.684, 6.61], [8.045, 3.723, 12.375], [5.005, 0.087, 9.66], [0.291, 10.341, 8.091], [3.583, 8.041, 5.975], [9.866, 8.601, 6.385], [5.073, 6.066, 6.539], [10.054, 2.414, 6.029], [10.369, 3.981, 11.648], [2.453, 3.587, 11.614], [4.347, 1.597, 9.491], [4.842, 4.396, 12.475], [5.875, 2.416, 5.748], [7.478, 7.368, 6.576], [3.532, 6.531, 6.579], [8.811, 2.454, 8.659], [3.504, 9.051, 12.23], [6.568, 6.095, 7.113], [8.659, 3.696, 9.647], [2.809, 0.984, 9.654], [9.842, 3.83, 16.035], [2.935, 6.519, 8.099], [3.713, 4.949, 9.904], [10.207, 0.818, 5.691], [3.209, 9.513, 6.562], [2.676, 3.457, 18.567], [1.039, 8.684, 13.81], [8.917, 0.915, 12.534], [6.337, 2.27, 14.518], [9.021, 1.159, 9.554], [2.65, 5.409, 5.765], [6.499, 6.269, 8.734], [4.76, 2.638, 10.62], [4.184, 0.282, 6.187], [2.167, 3.931, 6.306], [1.227, 5.528, 10.157], [8.343, 9.506, 8.204], [10.048, 2.59, 7.639], [7.699, 6.761, 9.73], [1.098, 1.658, 13.654], [9.527, 10.202, 9.101], [8.376, 5.841, 10.88], [0.786, 3.398, 5.603], [3.987, 3.966, 11.175], [9.164, 9.91, 12.08], [9.6, 9.487, 10.548], [3.089, 8.9, 10.681], [1.32, 4.777, 11.654], [2.064, 4.099, 7.94], [3.466, 9.973, 9.56], [3.244, 0.105, 12.67], [1.741, 9.798, 5.967], [8.825, 4.309, 11.124], [8.673, 8.107, 7.409], [3.147, 9.31, 8.165], [3.524, 1.414, 14.876], [5.069, 8.728, 12.394], [6.59, 8.13, 12.196], [3.262, 2.797, 5.901], [2.335, 5.307, 9.011], [6.912, 7.858, 10.626], [6.313, 9.596, 15.227], [2.412, 0.804, 13.87], [10.424, 9.224, 12.832], [0.245, 10.005, 6.501], [3.957, 2.815, 23.23], [9.558, 5.525, 17.993], [6.685, 6.881, 13.194], [1.515, 2.814, 23.291], [6.015, 1.007, 18.841], [2.665, 4.564, 22.865], [9.165, 8.063, 21.276], [10.535, 0.82, 15.607], [0.076, 6.313, 21.766], [9.206, 9.819, 23.227], [8.589, 3.434, 17.014], [0.612, 6.436, 19.723], [9.732, 2.581, 14.988], [2.583, 8.944, 18.561], [9.429, 0.776, 17.237], [9.205, 2.818, 23.229], [6.764, 2.816, 23.284], [2.664, 1.063, 22.864], [6.445, 1.066, 21.466], [6.64, 1.11, 16.946], [7.911, 4.565, 22.858], [8.429, 4.184, 19.045], [1.515, 9.812, 23.29], [0.078, 2.815, 21.761], [9.167, 1.072, 21.273], [9.253, 1.037, 19.17], [2.868, 2.691, 16.666], [4.965, 9.87, 19.665], [1.522, 5.661, 12.93], [6.2, 4.852, 15.098], [2.664, 8.062, 22.867], [3.222, 5.997, 18.516], [7.899, 9.732, 16.76], [5.326, 6.316, 21.756], [6.44, 4.566, 21.467], [7.911, 8.065, 22.859], [1.561, 1.127, 16.924], [9.714, 6.851, 16.378], [3.917, 1.066, 21.279], [5.378, 6.317, 19.697], [6.764, 6.316, 23.282], [3.958, 9.818, 23.236], [4.345, 7.894, 19.037], [3.916, 8.07, 21.28], [0.742, 8.23, 18.81], [7.914, 1.066, 22.856], [1.193, 1.065, 21.475], [0.08, 9.813, 21.76], [8.936, 10.234, 15.071], [4.662, 4.485, 18.908], [9.902, 8.643, 17.456], [5.327, 2.815, 21.758], [5.125, 2.677, 19.698], [7.906, 7.676, 16.293], [10.231, 2.891, 19.516], [1.191, 4.566, 21.479], [1.517, 6.313, 23.297], [3.96, 6.316, 23.233], [5.349, 8.352, 17.432], [6.765, 9.816, 23.284], [3.059, 4.093, 15.204], [0.316, 10.07, 19.629], [9.162, 4.572, 21.274], [3.913, 4.57, 21.277], [9.206, 6.315, 23.238], [4.073, 0.936, 17.713], [1.193, 8.06, 21.478], [6.631, 3.197, 16.272], [5.326, 9.816, 21.761], [1.326, 5.08, 18.415], [7.692, 9.294, 12.562], [6.442, 8.067, 21.468], [0.494, 7.597, 14.822], [7.295, 0.5, 14.031], [7.684, 10.197, 18.84], [4.597, 3.323, 14.186], [4.794, 3.401, 17.049], [1.206, 6.651, 17.11], [2.672, 0.611, 19.273], [2.341, 6.142, 14.926], [7.666, 2.298, 19.278], [3.895, 7.648, 15.273], [9.612, 5.188, 15.215], [1.658, 9.982, 14.7], [6.688, 4.884, 13.158], [0.82, 3.822, 16.75], [9.811, 2.551, 13.011], [4.348, 9.808, 16.082], [5.998, 7.1, 15.418], [6.656, 4.595, 18.254]]}, "run_times": ["melt and quench of 2 cells with the learned potential PET-MAD, 64 runs (162 atoms): 3,751 to 5,517 s each on 4 vCPUs (AMD EPYC).", "r²SCAN relaxation, 128 runs (162 atoms): 134 to 1,151 s each on 16 vCPUs (AMD EPYC, Intel Xeon).", "HSE06 single point, 4 runs (162 atoms): 426 to 586 s each on 16 vCPUs (AMD EPYC)."]}